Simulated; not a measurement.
{"formula": "Sr3Ru2O7", "space_group": "I4/mmm", "property": "vacancy", "of": {"defect": "Sr vacancy", "site": ["Sr", "4e", 0, 0, 0.1837], "charge": 0}, "method": {"name": "r²SCAN supercell, relaxed in a fixed cell", "program": "dft", "known_error": "In 25 pure metals the vacancy's energy was 0.3 eV from the measured one on average and up to 1.1 eV off; no alloy or metallic compound was checked, and of magnetic compounds only two oxides, whose O vacancies were 0.3 and 0.9 eV too high."}, "notes": ["It is in a ferromagnetic supercell of 108 atoms that repeats every 11.8 Å.", "In the compound the chemical potential of Sr is at most its element's, and wherever it is lower, the vacancy costs less by as much.", "An element's sites are numbered in the order in which the structure lists them.", "The remaining notes are on the crystal's structure and ground state.", "A real form can lie above another if it is made at high pressure or temperature. DFT can also misrank two forms, as r²SCAN puts rutile above anatase, and hcp Co above bcc.", "Without a U, r²SCAN can turn an insulating oxide or halide with moments into a metal.", "r²SCAN can give a metal moments that are too large, or that the real one lacks, and can choose the wrong order."], "caution": "The crystal's structure or ground state is in some doubt; see the notes after the results.", "structure": {"cell": {"a": 3.942, "c": 20.278}, "sites": [["Sr", "2a", 0, 0, 0], ["Sr", "4e", 0, 0, 0.1837], ["Ru", "4e", 0, 0, 0.4024], ["O", "2b", 0, 0, 0.5], ["O", "4e", 0, 0, 0.3043], ["O", "8g", 0, 0.5, 0.0963]], "relaxed_in": "r²SCAN", "starting_structure": "a calculated one from the Materials Project"}, "values": {"formation_energy_with_its_atom_put_in_its_element_eV": 5.27, "the_same_with_no_atom_moved_eV": 6.41, "element_as": "fcc Sr (space group Fm-3m, ferromagnetic in r²SCAN, unlike the real metal; the moments lower it by about 8 meV per atom)", "change_of_net_moment_muB": 1.9}, "ground_state": {"method": "r²SCAN", "program": "dft", "energy_above_hull_meV_per_atom": 6, "magnetic_order": "ferromagnetic", "kind_of_order_is_decided_in_this_method": false}, "notes_on_the_results": {"notes": ["Of the sites that DFT relaxed, the cheapest is Sr2.", "Relaxing moves the nearest atoms: 9 O by 0.06 to 0.19 Å outwards.", "A learned potential (PET-OMat) finds the crystal itself ready to distort, which may be its own error, so DFT started from the undistorted crystal. Other minima weren't looked for, and one may be lower. Also relaxed: Sr1, 0.23 eV higher (its largest move is O's 0.11 Å). That comparison is only on the relaxation's coarser k-points.", "The remaining notes are on the crystal's structure and ground state.", "The crystal lies 6 meV per atom above another structure of this formula, one from the Materials Project in space group Ccce.", "The magnetic order is undecided, since the lowest states are too close to rank with confidence.", "The ground state leaves out spin–orbit coupling, which is strong on Ru, and can change or remove the moments, and with them the order and any gap."]}, "run_times": {"this_property": ["The learned potential PET-OMat, relaxations of a supercell with a vacancy (107 atoms, 2 defect positions): 2.4 min on 16 vCPUs (Intel Xeon).", "r²SCAN relaxation in a fixed cell, 3 runs (16 k-points, spin-polarised): from 1.9 min (107 atoms, 6 steps) to 3.3 min (108 atoms, 7 steps) on 16 vCPUs (AMD EPYC), summing to 8.3 min.", "r²SCAN single point, 3 runs (spin-polarised): from 11 s (12 atoms, 1,125 k-points) to 8.2 min (107 atoms, 5×5×5 k-mesh) on 16 vCPUs (AMD EPYC), summing to 9.8 min.", "r²SCAN single point (12 atoms, 144 k-points, spin-polarised): 12 s on 4 vCPUs (Intel Xeon 6975P-C).", "Together these used 5.5 vCPU-hours.", "Its runs, timed or not, include those on the perfect crystal, but not any shared ones behind its element's energy."]}}